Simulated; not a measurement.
{"formula": "Zr3VSe6", "space_group": "R-3", "property": "magnetic moments under pressure", "method": {"name": "r²SCAN, from cells of slightly less and more volume with the shape and atoms relaxed, at 0 K", "program": "dft", "known_error": "In our tests of r²SCAN on three strongly magnetic metals, the net moment's fall with pressure was within 12% of the measured one in two of them, but three times too small in YFe₂, and in 29 crystals whose d ln m/d ln V was 1 or more, another meta-GGA found no magnetic order in half, and typically differed by a factor of two in the rest."}, "notes": ["The remaining notes are on the crystal's structure and ground state.", "Without a U, r²SCAN can turn an insulating sulfide or selenide with moments into a metal, as r²SCAN did GaV₄S₈ in our tests, though most such metals had no gap in HSE06 either.", "r²SCAN can give a metal moments that are too large, or that the real one lacks, and can choose the wrong order."], "structure": {"cell": {"a": 6.476, "c": 18.942}, "sites": [["Zr", "3a", 0, 0, 0], ["Zr", "6c", 0, 0, 0.3304], ["V", "3b", 0, 0, 0.5], ["Se", "18f", 0.0017, 0.3382, 0.2465]], "relaxed_in": "r²SCAN", "starting_structure": "a guess, made by putting other elements into another crystal's structure, and relaxing or resizing it with learned potentials"}, "values": {"log_moment_slope_with_log_volume": 0.76, "hydrostatic_bulk_modulus_GPa": 57.9}, "ground_state": {"method": "r²SCAN", "program": "dft", "energy_above_hull_meV_per_atom": 0, "magnetic_order": "antiferromagnetic"}, "notes_on_the_results": {"notes": ["With 2% less and more volume (steps of 0.02 in ln V), and the shape and atoms relaxed, in the same magnetic order, the pressure changes by +1.22 and −1.10 GPa, which is a bulk modulus of 57.9 GPa. Each 1% of volume changes a by 0.29% and c by 0.42%.", "The integral of the spin density's size, which is 0.31 μB per atom, changes by −1.52% when squeezed and by +1.50% when stretched, so d ln m/d ln V is 0.76."]}, "run_times": {"this_property": ["r²SCAN relaxation in a fixed cell, 5 runs (20 atoms, 242 k-points, spin-polarised): from 72 s (3 steps) to 91 s (4 steps) on 16 vCPUs, summing to 6.8 min."]}}